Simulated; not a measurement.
{"formula": "W4FeIr5", "space_group": "P4/mmm", "property": "Mössbauer parameters", "of": {"nucleus": "193Ir"}, "method": {"name": "r²SCAN", "program": "dft", "known_error": "These runs use the DFT code's usual PAW data, as the ground state did."}, "notes": ["The hyperfine field rests on the calculated magnetic order, leaves out its orbital and dipolar parts, which can be as large, and isn't given as a value. It has hardly been tested at this nucleus, and may be several times off.", "Spin–orbit coupling is left out, which can move the gradients at and beside W and Ir. In our tests it moved some heavy elements' by next to nothing, and Bi's in Bi₂Se₃ by over half.", "The gradients are those of the magnetic state, whose order, uneven filling of the orbitals or slight distortion can give a site a gradient or an asymmetry that the structure's symmetry forbids.", "The remaining notes are on the crystal's structure and ground state.", "r²SCAN puts the magnetic metals Cr, Fe and Co too low in energy beside many of their compounds, so one that has been made can seem unstable, most of all where that element is among its competing phases.", "r²SCAN can give a metal moments that are too large, or that the real one lacks, and can choose the wrong order."], "caution": "Some of these results are doubtful; see the notes after them.", "structure": {"cell": {"a": 2.768, "c": 19.016}, "sites": [["W", "2g", 0, 0, 0.1924], ["W", "2g", 0, 0, 0.3974], ["Fe", "1a", 0, 0, 0], ["Ir", "1d", 0.5, 0.5, 0.5], ["Ir", "2h", 0.5, 0.5, 0.092], ["Ir", "2h", 0.5, 0.5, 0.2948]], "relaxed_in": "r²SCAN", "starting_structure": "a calculated one from the Alexandria database"}, "values": {"sites": {"Ir1": {"isomer_shift_mm_per_s": 0.75, "quadrupole_splitting_mm_per_s": -1.01, "Vzz_1e21_V_per_m2": -6.56, "asymmetry": 0, "Vzz_axis": "along c", "contact_hyperfine_field_T": null}, "Ir2": {"isomer_shift_mm_per_s": 0.65, "quadrupole_splitting_mm_per_s": 0.98, "Vzz_1e21_V_per_m2": 6.36, "asymmetry": 0, "Vzz_axis": "along c", "contact_hyperfine_field_T": null}, "Ir3": {"isomer_shift_mm_per_s": 0.77, "quadrupole_splitting_mm_per_s": -0.86, "Vzz_1e21_V_per_m2": -5.6, "asymmetry": 0, "Vzz_axis": "along c", "contact_hyperfine_field_T": null}}, "mean_isomer_shift_mm_per_s": 0.72}, "ground_state": {"method": "r²SCAN", "program": "dft", "energy_above_hull_meV_per_atom": 31, "magnetic_order": "antiferromagnetic"}, "notes_on_the_results": {"notes": ["The parameters are for atoms at rest. Velocities are for the γ ray of 73 keV. The splitting has the sign of eQVzz, for the ground level's tabulated quadrupole moment Q of +751 mb (Stone, IAEA, INDC(NDS)-0833, 2021). A site's number counts its element's sites in the structure's order.", "At Ir1, a coarser mesh of k-points changes the quadrupole splitting by 0.16 mm/s.", "At Ir1 the calculation gives a contact hyperfine field of zero.", "At Ir2 the calculation gives a contact hyperfine field of zero.", "At Ir3, a coarser mesh of k-points changes the quadrupole splitting by 0.11 mm/s.", "At Ir3 the calculation gives a contact hyperfine field of zero.", "By Löwdin's projections in the DFT code, Ir1's d orbitals hold 7.87 electrons, and dxy + dx²−y² − (dxz + dyz)/2 − dz² is +0.03, with z along the axis of Vzz; Ir2's d orbitals hold 7.99 electrons, and dxy + dx²−y² − (dxz + dyz)/2 − dz² is −0.02, with z along the axis of Vzz; Ir3's d orbitals hold 7.87 electrons, and dxy + dx²−y² − (dxz + dyz)/2 − dz² is +0.03, with z along the axis of Vzz. These counts move charge from anions to cations, so they compare only between sites with like neighbours, and to about 0.03 electron. A positive imbalance makes Vzz more positive, but uneven p orbitals, which aren't counted, often outweigh it.", "The isomer shift is against Ir metal, from the density at the nucleus by a straight line that is fitted to the measured shifts of 7 sites. So few sites make the known error itself unsure, and five of them are complex ions, which we calculated in salts of our own choice."]}, "run_times": {"this_property": ["r²SCAN single point with electric field gradients (20 atoms, 676 k-points, spin-polarised): 2.4 min on 16 vCPUs (Intel Xeon).", "r²SCAN single point with electric field gradients on a coarser k-mesh as a check (20 atoms, 324 k-points, spin-polarised): 5.4 min on 4 vCPUs (Intel Xeon).", "r²SCAN single point (20 atoms, 324 k-points, spin-polarised): 25 s on 16 vCPUs (AMD EPYC).", "Together these used 66 vCPU-minutes."]}}